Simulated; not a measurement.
{"formula": "Ca2V2O7", "space_group": "P-1", "property": "surface energy and band edges", "of": {"face": "(1 0 0)", "termination": "O, with O at 0.61 Å and O at 0.70 Å beneath it as cut"}, "method": {"name": "r²SCAN on a slab, with HSE06 for the band edges that are marked so", "program": "dft", "known_error": "In our tests on ten faces, ionisation energies were on average 0.4 eV off in HSE06 and 0.8 in r²SCAN, and up to 1.1 and 1.7 too low (MgO), and seven faces' affinities 0.3 and 0.4 eV off on average, and up to 0.9 and 1.2; the surface energy is untested."}, "notes": ["The band edges are the crystal's own, and leave out the face's states in the gap.", "The cut breaks 8.2 Ca–O (2.38 to 2.40 Å) and 4.1 V–O (1.85 Å) bonds per nm², besides 4.1 Ca–O (3.08 Å) contacts, for the two new faces together.", "The slab is bare and stoichiometric. A learned potential (PET-OMat) chose its cut and starting positions, from which r²SCAN relaxed it, with its middle held. A reconstruction may have been missed.", "The remaining notes are on the crystal's structure and ground state.", "In our tests on thirteen oxides of pentavalent V, the gap in r²SCAN was from 13% narrower than the measured one to 30% wider, and more often wider."], "values": {"surface_energy_J_per_m2": 0.55, "ionisation_energy_eV": 7.4, "electron_affinity_eV": 4.17, "ionisation_energy_hse06_eV": 8.16, "electron_affinity_hse06_eV": 3.6, "gap_at_face_eV": 2.93, "filled_surface_states_above_valence_top_eV": 0.3, "tensile_surface_stress_averaged_over_directions_N_per_m": 1.2, "outer_atoms_move_out_from_slab_middle_A": {"O": -0.04}}, "structure": {"cell": {"a": 6.661, "b": 6.942, "c": 7.023, "alpha": 85.83, "beta": 63.81, "gamma": 82.68}, "sites": [["Ca", "2i", 0.236, 0.448, 0.2374], ["Ca", "2i", 0.244, 0.841, 0.8293], ["V", "2i", 0.2246, 0.9492, 0.3447], ["V", "2i", 0.3021, 0.3335, 0.7337], ["O", "2i", 0.0384, 0.9045, 0.63], ["O", "2i", 0.1402, 0.1809, 0.9214], ["O", "2i", 0.1555, 0.4465, 0.6036], ["O", "2i", 0.2547, 0.7861, 0.1711], ["O", "2i", 0.3643, 0.5061, 0.8603], ["O", "2i", 0.3886, 0.1294, 0.2379], ["O", "2i", 0.4524, 0.8, 0.4364]], "relaxed_in": "r²SCAN", "starting_structure": "a calculated one from the Materials Project", "slab": {"atoms": 66, "thickness_A": 17.8, "surface_cell": {"a": 6.94, "b": 7.02, "gamma": 85.8}}}, "ground_state": {"method": "r²SCAN", "program": "dft", "energy_above_hull_meV_per_atom": 0, "magnetic_order": "none"}, "run_times": {"this_property": ["The learned potential PET-OMat, first guess at the structure, which DFT may not use (22 atoms): 11 s on 4 vCPUs (Intel Xeon).", "The learned potential PET-OMat, screening and relaxations of candidate slabs, 3 runs (at most 128 atoms): from 1.7 min (1 face) to 9.0 min (15 faces) on 16 vCPUs (Intel Xeon), summing to 13 min.", "r²SCAN relaxation in a fixed cell, 8 runs (cell with vacuum): from 72 s (44 atoms, 9 k-points, 6 steps) to 9.5 min (110 atoms, 6 k-points, 8 steps) on 16 vCPUs, summing to 32 min.", "r²SCAN single point, 11 runs: from 8 s (22 atoms, 54 k-points) to 98 s (110 atoms, 9 k-points, cell with vacuum) on 16 vCPUs, summing to 7.3 min.", "r²SCAN single point, 4 runs: from 22 s (22 atoms, 45 k-points) to 62 s (44 atoms, 4 k-points, cell with vacuum) on 4 vCPUs (AMD EPYC), summing to 3.2 min.", "r²SCAN single point with band energies, 4 runs (bands at 20 k-points, cell with vacuum): from 68 s (66 atoms, 9 k-points) to 3.9 min (110 atoms, 9 k-points) on 16 vCPUs (AMD EPYC), summing to 7.7 min.", "r²SCAN single point with band energies, 2 runs (22 atoms, bands at 1 k-point): 8 s (3×3×3 k-mesh) and 10 s (36 k-points) on 4 vCPUs (AMD EPYC).", "HSE06 single point with band energies (22 atoms, 3×3×3 k-mesh, bands at 2 k-points): 98 s on 16 vCPUs (AMD EPYC).", "HSE06 single point, 4 runs (4 k-points, cell with vacuum): from 4.3 min (44 atoms) to 40 min (66 atoms) on 16 vCPUs (AMD EPYC), summing to 57 min.", "Together these used 32 vCPU-hours.", "These runs were for 4 cuts of its faces together."]}}